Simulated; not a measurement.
{"formula": "CsCuS4", "space_group": "P2_12_12_1", "property": "Seebeck coefficient against doping and temperature", "of": {"carriers": "holes"}, "method": {"name": "Boltzmann equation at a constant relaxation time, on r²SCAN's bands with spin–orbit coupling and without rVV10", "program": "The DFT code and BoltzTraP2 26.3.1", "known_error": "In our only tests with gaps over 1 eV in r²SCAN, on three oxides and TiCoSb, whose gaps reach 2.2 eV, it fell short of all 14 measured coefficients, typically by a third. Our checks add no k-points between the lines that a note describes, so a value can occasionally be off by several times what they show, above all where many bands cross near an edge, as in a supercell."}, "notes": ["Each mass is that of one parabolic band with as many holes and the same conductivity or Seebeck coefficient.", "While one sign of carrier conducts, the coefficient depends on how the relaxation time changes with energy, and not on its length. The second set of values has scattering in proportion to the density of states, which in doped crystals missed measurements by more, nearly always falling short, and sometimes had the wrong sign.", "Doping only moves the Fermi level in the static crystal's bands, which is crude at 10²¹ per cm³. Phonon drag and polarons are left out, and whether the crystal can be so doped or so heated isn't calculated.", "The remaining notes are on the crystal's structure and ground state.", "r²SCAN+rVV10 puts Cu's and Ag's filled d levels too high, so such a compound's gap is typically 0.6 to 1.1 eV too narrow, and can close."], "caution": "Some of these results are doubtful; see the notes after them.", "values": {"net_doping_per_cm3": [1e+18, 1e+19, 1e+20, 1e+21], "seebeck_coefficient_microvolt_per_K": {"300 K": [750, 551, 353, 161], "600 K": [806, 608, 410, 211], "900 K": [828, 630, 431, 231]}, "seebeck_coefficient_with_scattering_by_density_of_states_microvolt_per_K": {"300 K": [752, 554, 357, 174], "600 K": [826, 627, 429, 233], "900 K": [849, 651, 452, 252]}, "seebeck_coefficient_by_axis_microvolt_per_K": {"a": {"300 K": [758, 560, 362, 171], "600 K": [814, 616, 418, 218], "900 K": [833, 635, 436, 235]}, "b": {"300 K": [707, 508, 309, 103], "600 K": [747, 549, 350, 148], "900 K": [778, 580, 381, 182]}, "c": {"300 K": [739, 540, 340, 126], "600 K": [775, 576, 378, 177], "900 K": [802, 603, 405, 205]}}, "conductivity_over_relaxation_time_1e18_per_ohm_m_s": {"300 K": [0.0046, 0.046, 0.46, 4.1], "600 K": [0.0038, 0.038, 0.38, 3.6], "900 K": [0.0034, 0.034, 0.34, 3.3]}, "conductivity_over_relaxation_time_by_axis_1e18_per_ohm_m_s": {"a": {"300 K": [0.011, 0.11, 1.1, 10], "600 K": [0.0099, 0.099, 0.99, 9.7], "900 K": [0.0091, 0.091, 0.91, 8.9]}, "b": {"300 K": [0.0022, 0.022, 0.21, 1.6], "600 K": [0.0012, 0.012, 0.11, 0.95], "900 K": [0.0008, 0.008, 0.079, 0.69]}, "c": {"300 K": [0.00051, 0.0051, 0.05, 0.45], "600 K": [0.00034, 0.0034, 0.034, 0.3], "900 K": [0.00026, 0.0026, 0.026, 0.24]}}, "undoped_seebeck_coefficient_microvolt_per_K": {"900 K": -444}, "undoped_seebeck_coefficient_with_scattering_by_density_of_states_microvolt_per_K": {"900 K": -292}, "undoped_seebeck_coefficient_by_axis_microvolt_per_K": {"a": {"900 K": -472}, "b": {"900 K": -14}, "c": {"900 K": null}}, "undoped_conductivity_over_relaxation_time_1e18_per_ohm_m_s": {"900 K": 9.6e-05}, "undoped_conductivity_over_relaxation_time_by_axis_1e18_per_ohm_m_s": {"a": {"900 K": 0.00027}, "b": {"900 K": 1.4e-05}, "c": {"900 K": null}}, "undoped_carriers_of_each_sign_per_cm3": {"900 K": 8900000000000000.0}, "fermi_level_below_the_valence_band_top_eV": {"300 K": [-0.17, -0.12, -0.05, 0.02], "600 K": [-0.39, -0.27, -0.15, -0.02], "900 K": [-0.62, -0.44, -0.26, -0.07]}, "conductivity_mass_in_electron_masses": {"300 K": [6.1, 6.1, 6.2, 6.9], "600 K": [7.4, 7.4, 7.4, 7.7], "900 K": [8.3, 8.3, 8.3, 8.6]}, "seebeck_mass_in_electron_masses": {"300 K": [7.3, 7.3, 7.2, 6.7], "600 K": [5.6, 5.6, 5.6, 5.3], "900 K": [4.5, 4.4, 4.4, 4.2]}, "highest_power_factor_over_relaxation_time_1e10_W_per_m_K2_s": {"300 K": 11, "600 K": 16, "900 K": 17}, "doping_at_that_power_factor_per_cm3": {"300 K": 8e+20, "600 K": 1e+21, "900 K": 1e+21}, "seebeck_coefficient_at_that_power_factor_microvolt_per_K": {"300 K": 179, "600 K": 211, "900 K": 231}, "gap_of_these_bands_eV": 1.97}, "structure": {"cell": {"a": 5.208, "b": 8.713, "c": 13.472}, "sites": [["Cs", "4a", 0.1633, 0.0713, 0.3353], ["Cu", "4a", 0.0338, 0.1423, 0.0623], ["S", "4a", 0.0682, 0.568, 0.9239], ["S", "4a", 0.1212, 0.706, 0.5926], ["S", "4a", 0.1506, 0.3597, 0.8486], ["S", "4a", 0.1818, 0.9007, 0.0963]], "relaxed_in": "r²SCAN+rVV10", "starting_structure": "a measured one from the Crystallography Open Database"}, "ground_state": {"method": "r²SCAN+rVV10", "program": "dft", "energy_above_hull_meV_per_atom": 5, "magnetic_order": "none"}, "notes_on_the_results": {"notes": ["The holes are so heavy that they may hop rather than move in bands, which the calculation assumes.", "The bands have a gap of 1.97 eV, against a gap of 1.98 eV without spin–orbit coupling.", "The sums count the calculated bands' states within 1.2 eV of the band edges, with BoltzTraP2's limit on the Fermi function's argument (fd._FD_XMAX) set to 60. For the second set, our script finds the mean squared velocity at each energy in bins of 0.005 meV, on up to eight randomly shifted k-meshes.", "BoltzTraP2 interpolated the bands from 396 k-points that symmetry leaves distinct, and misses further points near the edges by about 1 meV. The crystal's lattice planes lie up to 13.5 Å apart, so each k-point near a band edge was put on a line of 16 across the zone, at right angles to those planes. As a check, the sums were repeated with lines of half as many, and with a Fourier series that is smoother from one line to the next, each time with other random shifts. That changes the given tables of Seebeck coefficients and conductivities by 5% or less, with a coefficient's size taken as at least 86 μV/K and at most 500. Any that it changes by over 5%, or doesn't give, is null, as is an axis's coefficient wherever its conductivity is. So is any mass or power factor that rests on one, or itself changes by over 10%, or whose best doping isn't settled.", "The undoped values hang on the gap, and the coefficient above all on the assumption that electrons and holes have the same relaxation time. At 900 K they hold only for a perfect crystal, since a real one's defects can outnumber so few carriers. At 300 and 600 K so few carriers cross the gap that they aren't given.", "The values without an axis are for grains of all orientations side by side. It can conduct under 5% as well along c as it does at best, so the coefficient there is of little use.", "The highest power factor is sought among the dopings of 10¹⁷ to 10²¹ per cm³ that give the coefficient the carriers' own sign, and leave the Fermi level within 0.5 eV of the gap. At 600 and 900 K it is still rising at one of those limits."]}, "run_times": {"this_property": ["r²SCAN single point (24 atoms, 16 k-points): 16 s on 4 vCPUs (AMD EPYC).", "r²SCAN single point (24 atoms, 60 k-points): 18 s on 16 vCPUs (AMD EPYC).", "r²SCAN single point with band energies, 3 runs (24 atoms, 16 k-points): from 12 s (bands at 19 k-points) to 35 s (bands at 48 k-points) on 16 vCPUs (AMD EPYC), summing to 64 s.", "r²SCAN+SOC single point with band energies, 3 runs (24 atoms, 16 k-points): from 65 s (bands at 18 k-points) to 4.3 min (bands at 57 k-points) on 16 vCPUs (Intel Xeon), summing to 8.8 min.", "r²SCAN+SOC single point with band energies, 2 runs (24 atoms, 16 k-points): 5.5 min (bands at 144 k-points) and 5.6 min (bands at 145 k-points) on 16 vCPUs (Intel Xeon).", "BoltzTraP2, band interpolation and Boltzmann transport, 3 runs (24 atoms, 48 bands): from 21 s to 45 s (both of those: 396 irreducible k-points) on 4 vCPUs (AMD EPYC), summing to 94 s.", "Together these used 5.8 vCPU-hours."]}}